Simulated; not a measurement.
{"material": "amorphous SiO₂/largely crystalline HfO₂ with an oxide layer of Gd", "family": "dipole layers between amorphous silica and largely crystalline hafnia", "design": {"dopant": "Gd", "codopant": null, "share": 50}, "added_cations_1e14_per_cm2": {"Gd": 7.26}, "method": "Learned potentials made this structure. NEP89 quenched the two films, and PET-MAD relaxed them, and then, with every mass set to 25 u, melted the middle of the stack at 5000 K, held it at 3200 K for 4.5 ps, cooled it to 1400 K in 9 ps and then to 100 K, and relaxed it. r²SCAN in VASP at 420 eV (PAW, Γ point, dipole correction) then relaxed it for up to 12 steps, towards 0.12 eV/Å. Atoms tagged 0 stayed where the potentials put them, and those tagged 2 moved as one body. A threshold shift is the vacuum step of a blank, which is the same stack with a layer of HfO₂, less this stack's. The learned potential is poor for open 4f shells, so it melted Y in place of Gd, and only the DFT relaxation tells the two apart. There Gd is trivalent, with its 4f electrons held in the core, so their levels are left out of the gap. Our DFT code has no PAW file of Eu, Gd or Yb with 4f in the core, so VASP calculated these cells. The undoped ones are our DFT code's.", "check_against_measurements": "This method missed its check: for six elements, differences between mean shifts were 0.32 V off, where 0.25 was allowed and predicting no change gives 0.44. That supports a large change's direction, and not its size. The other quantities are unchecked. Measured with Gd alone, in other stacks: about −0.35 V from a cap of unknown dose, though +0.11 V without the gate's silicon overlayer (Caraveo-Frescas et al., Applied Physics Letters, 2012).", "limits": "There is no silicon channel, gate metal or fixed charge, and the layer was put at the interface by hand. The potentials have no explicit long-range electrostatics. PET-MAD's energies favour large dipoles more than r²SCAN's do, so it probably exaggerates differences between layers. The slab's free faces can set its gap. The melt's height is fixed by an assumed volume for each oxide, which the added thickness mostly repeats.", "note": "This is one small glass. Its step scatters from glass to glass by 0.6 to 1.2 V, depending on the layer, so only the mean of many is a prediction. A state's shares are of its weight inside VASP's PAW spheres, and another division would give other shares.", "zero_of_the_shifts": "The blank only adds HfO₂ to HfO₂, which should shift nothing, yet its vacuum step lies 0.26 ± 0.05 V from that of the stack with no layer, for an unknown cause. So the zero of these shifts is unsure by about that much, and those from the blank were mostly more negative than the measured ones.", "threshold_shift_of_all_cells_V": {"mean": -0.396, "standard_error": 0.07, "cells": 127, "mean_from_the_stack_with_no_layer": -0.132}, "r2SCAN": {"vacuum_step_hafnia_less_silica_eV": -1.768, "slab_gap_eV": 3.436, "highest_filled_state_shares": {"O": 0.87, "Si": 0.0, "Hf": 0.0, "Gd": 0.13}, "lowest_empty_state_shares": {"O": 0.15, "Si": 0.0, "Hf": 0.85, "Gd": 0.0}, "threshold_shift_V": 0.208, "largest_force_left_eV_per_angstrom": 0.217, "dopants": {"Gd": {"effective_coordination_number": 5.31, "oxygen_bond_angstrom": 2.287, "share_of_its_oxygens_on_Si": 0.52, "share_of_its_oxygens_on_Hf": 0.45}}, "Si_O_Si_bridges": 40, "oxygens_on_one_Si": 16, "O_O_bonds": 0}, "structure_from_the_learned_potentials": {"cell_angstrom": [10.5, 10.5, 29.0], "elements": "O O Si O O O O Si Si O O Si O O O Si O O Si Si Si O O Si O O O Si O O Si Si O O O O O Si Si O O O Si Si O O Si O O Si O O O O O O O O O Si O Si Si O O O O Si Si O O Si O Hf O Hf O Hf Hf O O Hf Hf O O O O Hf O O O O O O O Hf O Hf O Hf O Hf O O Hf O O Hf O O O Hf O Hf O O O O O Hf O O O Hf O O O O Hf Hf O Hf Hf Hf O O O Hf O O O O O Hf O Gd O O O O O Gd Gd Gd Gd O O Gd O O O Gd O Gd", "tags": "01110100010100111001001000001100110001001010111011101010000110101111011111221112112122221122211211111212211122222222111112111212122112122221122211111111111111111111", "positions_angstrom": [[2.293, 9.936, 7.119], [7.616, 0.599, 10.177], [3.879, 6.003, 11.695], [2.548, 5.356, 11.058], [10.026, 10.475, 7.324], [5.9, 4.223, 10.172], [7.614, 9.796, 6.015], [3.198, 8.731, 6.525], [0.568, 2.601, 8.592], [2.253, 9.359, 15.549], [9.346, 1.275, 5.227], [4.834, 2.73, 16.271], [1.461, 1.271, 8.6], [9.196, 4.045, 5.359], [7.955, 2.2, 14.157], [5.23, 5.382, 9.257], [7.17, 4.456, 12.554], [6.15, 9.936, 8.171], [1.002, 10.329, 8.019], [8.215, 3.295, 12.984], [3.392, 6.002, 7.401], [3.493, 7.612, 7.677], [8.284, 2.291, 18.155], [0.441, 7.893, 5.724], [5.853, 1.203, 6.209], [0.282, 7.858, 7.366], [1.754, 5.787, 7.467], [6.083, 5.442, 6.666], [4.61, 4.719, 12.428], [2.428, 10.264, 11.314], [0.398, 6.431, 8.176], [9.341, 2.633, 6.148], [5.958, 2.288, 12.134], [1.455, 4.701, 14.245], [2.081, 8.043, 5.452], [0.166, 2.857, 7.05], [4.703, 9.292, 6.043], [1.089, 5.062, 10.528], [6.062, 10.117, 6.554], [10.09, 9.16, 5.143], [4.367, 10.39, 12.871], [6.029, 2.026, 8.67], [3.815, 0.698, 11.528], [9.2, 10.286, 5.919], [0.855, 9.444, 9.43], [1.126, 3.833, 9.472], [0.839, 9.877, 11.015], [9.614, 5.577, 7.581], [10.091, 0.395, 11.16], [1.327, 0.074, 16.149], [9.652, 2.19, 9.305], [6.267, 6.156, 8.109], [4.879, 0.355, 10.331], [4.55, 5.86, 6.2], [3.304, 2.15, 11.881], [10.116, 6.56, 5.212], [7.469, 5.895, 5.893], [5.995, 3.833, 6.67], [8.076, 2.392, 7.128], [6.174, 0.575, 9.382], [10.301, 10.493, 15.555], [9.087, 5.544, 6.004], [8.998, 1.425, 10.55], [3.85, 4.76, 8.371], [3.574, 7.174, 12.716], [0.151, 4.934, 11.824], [4.742, 6.472, 10.369], [0.117, 5.128, 13.42], [6.465, 2.39, 7.152], [8.739, 2.556, 11.661], [0.483, 6.38, 9.756], [5.85, 3.839, 11.782], [6.494, 4.647, 20.197], [8.276, 0.814, 19.691], [4.713, 0.546, 21.847], [8.205, 1.808, 23.426], [1.123, 7.487, 18.058], [1.262, 6.208, 19.724], [2.902, 3.463, 18.504], [6.451, 2.959, 23.855], [1.868, 1.546, 15.834], [6.484, 8.68, 18.611], [9.951, 4.393, 22.324], [9.963, 1.931, 19.977], [4.713, 5.796, 21.842], [9.958, 0.517, 23.8], [1.202, 0.551, 21.843], [4.707, 7.055, 23.423], [5.054, 7.234, 17.95], [3.598, 3.847, 16.178], [9.961, 8.208, 23.853], [8.209, 8.524, 22.04], [4.71, 8.522, 22.035], [6.445, 9.896, 20.223], [3.038, 1.971, 19.853], [4.706, 1.808, 23.426], [1.166, 2.385, 18.259], [4.713, 6.127, 19.815], [6.443, 7.244, 20.098], [6.557, 3.402, 18.528], [4.71, 4.734, 18.344], [1.203, 1.808, 23.425], [6.157, 3.691, 16.465], [1.202, 3.275, 22.034], [1.204, 7.059, 23.42], [2.913, 9.978, 20.11], [1.183, 10.176, 17.799], [9.961, 3.501, 18.469], [6.462, 0.518, 23.798], [4.705, 3.27, 22.031], [2.955, 5.766, 23.786], [9.958, 9.645, 22.327], [8.201, 5.801, 21.843], [2.954, 4.389, 22.321], [8.203, 3.274, 22.036], [1.197, 5.799, 21.84], [6.4, 1.86, 19.82], [2.936, 4.669, 20.194], [3.04, 7.21, 19.736], [9.827, 8.538, 18.219], [1.402, 4.91, 18.164], [2.955, 8.206, 23.852], [4.866, 9.871, 18.141], [4.642, 0.677, 19.69], [9.954, 4.713, 20.113], [6.456, 5.766, 23.799], [9.986, 4.253, 16.501], [6.455, 8.208, 23.857], [4.796, 5.738, 16.478], [6.461, 9.641, 22.329], [8.213, 0.55, 21.845], [1.205, 0.788, 19.677], [8.167, 6.097, 19.781], [6.454, 4.393, 22.326], [3.133, 6.763, 16.181], [9.953, 2.96, 23.853], [2.955, 0.516, 23.794], [8.207, 7.056, 23.427], [2.954, 2.957, 23.851], [8.033, 7.368, 18.088], [10.054, 9.904, 20.015], [1.208, 8.525, 22.029], [9.952, 5.767, 23.796], [2.958, 9.641, 22.326], [9.894, 7.23, 19.82], [8.325, 5.902, 16.175], [7.75, 9.618, 13.865], [0.763, 2.087, 13.479], [9.346, 4.164, 13.833], [10.209, 6.543, 14.108], [6.37, 6.347, 15.581], [9.6, 8.848, 14.194], [1.075, 6.039, 16.136], [10.09, 2.262, 15.1], [2.669, 2.736, 13.888], [8.146, 9.899, 18.208], [0.657, 8.912, 12.349], [2.746, 8.98, 13.311], [8.08, 4.82, 18.204], [9.769, 7.675, 16.295], [4.833, 1.74, 15.045], [6.35, 0.731, 13.649], [4.659, 2.169, 17.846], [3.071, 8.502, 17.779]]}, "structure_after_r2SCAN": {"cell_angstrom": [10.5, 10.5, 29.0], "elements": "O O Si O O O O Si Si O O Si O O O Si O O Si Si Si O O Si O O O Si O O Si Si O O O O O Si Si O O O Si Si O O Si O O Si O O O O O O O O O Si O Si Si O O O O Si Si O O Si O Hf O Hf O Hf Hf O O Hf Hf O O O O Hf O O O O O O O Hf O Hf O Hf O Hf O O Hf O O Hf O O O Hf O Hf O O O O O Hf O O O Hf O O O O Hf Hf O Hf Hf Hf O O O Hf O O O O O Hf O Gd O O O O O Gd Gd Gd Gd O O Gd O O O Gd O Gd", "tags": "01110100010100111001001000001100110001001010111011101010000110101111011111221112112122221122211211111212211122222222111112111212122112122221122211111111111111111111", "positions_angstrom": [[2.293, 9.936, 7.119], [7.616, 0.569, 10.167], [3.869, 5.92, 11.687], [2.474, 5.344, 11.128], [10.026, 10.475, 7.324], [5.952, 4.226, 10.126], [7.614, 9.796, 6.015], [3.198, 8.731, 6.525], [0.568, 2.601, 8.592], [2.411, 9.373, 15.415], [9.346, 1.275, 5.227], [4.994, 2.8, 16.059], [1.461, 1.271, 8.6], [9.196, 4.045, 5.359], [7.976, 2.14, 14.099], [5.237, 5.37, 9.237], [7.124, 4.393, 12.544], [6.15, 9.936, 8.171], [1.002, 10.329, 8.019], [8.205, 3.26, 12.952], [3.392, 6.002, 7.401], [3.493, 7.612, 7.677], [8.526, 2.347, 17.894], [0.441, 7.893, 5.724], [5.853, 1.203, 6.209], [0.282, 7.858, 7.366], [1.754, 5.787, 7.467], [6.083, 5.442, 6.666], [4.573, 4.588, 12.358], [2.404, 10.257, 11.24], [0.398, 6.431, 8.176], [9.341, 2.633, 6.148], [5.966, 2.209, 11.992], [1.505, 4.802, 14.024], [2.081, 8.043, 5.452], [0.166, 2.857, 7.05], [4.703, 9.292, 6.043], [1.051, 5.062, 10.5], [6.062, 10.117, 6.554], [10.09, 9.16, 5.143], [4.34, 10.39, 12.767], [6.029, 2.026, 8.67], [3.79, 0.685, 11.418], [9.2, 10.286, 5.919], [0.836, 9.415, 9.39], [1.122, 3.85, 9.439], [0.831, 9.841, 10.961], [9.614, 5.577, 7.581], [10.068, 0.339, 11.16], [1.47, 0.095, 15.957], [9.661, 2.16, 9.302], [6.267, 6.156, 8.109], [4.857, 0.297, 10.254], [4.55, 5.86, 6.2], [3.289, 2.153, 11.69], [10.116, 6.56, 5.212], [7.469, 5.895, 5.893], [5.995, 3.833, 6.67], [8.076, 2.392, 7.128], [6.177, 0.57, 9.366], [10.453, 10.466, 15.362], [9.087, 5.544, 6.004], [8.996, 1.393, 10.536], [3.85, 4.76, 8.371], [3.692, 7.072, 12.757], [0.019, 4.879, 11.712], [4.696, 6.421, 10.359], [0.084, 5.096, 13.302], [6.465, 2.39, 7.152], [8.73, 2.535, 11.627], [0.5, 6.412, 9.753], [5.852, 3.768, 11.704], [6.728, 4.722, 19.93], [8.504, 0.879, 19.426], [4.954, 0.637, 21.569], [8.446, 1.899, 23.148], [1.342, 7.576, 17.872], [1.497, 6.294, 19.485], [3.126, 3.541, 18.288], [6.692, 3.05, 23.577], [1.992, 1.562, 15.608], [6.726, 8.749, 18.361], [10.192, 4.485, 22.046], [10.184, 1.997, 19.726], [4.954, 5.887, 21.564], [10.199, 0.608, 23.522], [1.443, 0.642, 21.565], [4.948, 7.146, 23.146], [5.305, 7.3, 17.7], [3.763, 3.925, 15.993], [10.202, 8.3, 23.575], [8.45, 8.615, 21.762], [4.951, 8.614, 21.757], [6.694, 9.981, 19.962], [3.274, 2.04, 19.618], [4.947, 1.899, 23.148], [1.406, 2.457, 18.049], [4.967, 6.201, 19.552], [6.678, 7.325, 19.85], [6.797, 3.474, 18.262], [4.949, 4.799, 18.103], [1.444, 1.9, 23.147], [6.342, 3.734, 16.218], [1.443, 3.366, 21.756], [1.446, 7.15, 23.142], [3.16, 10.052, 19.828], [1.336, 10.256, 17.603], [10.195, 3.56, 18.262], [6.703, 0.609, 23.52], [4.946, 3.361, 21.754], [3.196, 5.857, 23.508], [10.199, 9.737, 22.049], [8.442, 5.892, 21.565], [3.195, 4.48, 22.043], [8.444, 3.366, 21.758], [1.438, 5.89, 21.562], [6.637, 1.938, 19.542], [3.178, 4.747, 19.948], [3.291, 7.262, 19.491], [10.046, 8.589, 18.007], [1.623, 4.981, 17.954], [3.196, 8.297, 23.574], [5.144, 9.968, 17.889], [4.884, 0.767, 19.422], [10.184, 4.79, 19.872], [6.697, 5.857, 23.521], [10.224, 4.238, 16.316], [6.696, 8.299, 23.579], [4.989, 5.812, 16.246], [6.702, 9.732, 22.051], [8.454, 0.642, 21.567], [1.438, 0.872, 19.434], [8.389, 6.17, 19.513], [6.695, 4.484, 22.048], [3.342, 6.826, 15.968], [10.194, 3.051, 23.575], [3.196, 0.608, 23.516], [8.448, 7.147, 23.15], [3.195, 3.049, 23.573], [8.255, 7.436, 17.854], [10.274, 9.98, 19.792], [1.449, 8.617, 21.752], [10.193, 5.858, 23.518], [3.2, 9.733, 22.048], [10.108, 7.288, 19.589], [8.524, 5.905, 15.834], [7.746, 9.54, 13.866], [0.736, 2.234, 13.345], [9.306, 4.173, 13.806], [10.132, 6.507, 13.971], [6.536, 6.383, 15.311], [9.652, 8.823, 14.024], [1.268, 6.095, 15.947], [10.116, 2.252, 15.05], [2.712, 2.817, 13.698], [8.389, 9.963, 17.968], [0.693, 8.82, 12.243], [2.798, 8.904, 13.209], [8.312, 4.872, 17.954], [10.006, 7.709, 16.112], [4.9, 1.771, 14.876], [6.358, 0.649, 13.564], [4.858, 2.245, 17.635], [3.309, 8.599, 17.573]]}, "run_times": ["melt and quench of 2 cells with the learned potential PET-MAD, 64 runs (164 atoms): 2,354 to 4,982 s each on 4 vCPUs (AMD EPYC, Intel Xeon).", "r²SCAN relaxation in VASP, 128 runs (164 atoms): 1,077 to 14,718 s each on 16 vCPUs (AMD EPYC, Intel Xeon).", "HSE06 single point in VASP, 4 runs (164 atoms): 1,086 to 1,858 s each on 16 vCPUs (AMD EPYC)."]}